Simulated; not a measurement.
{"formula": "Ba2CuHfS5", "space_group": "Cmc2_1", "property": "band gap", "method": {"name": "HSE06, without phonons or spin–orbit coupling", "program": "dft", "known_error": "In our tests HSE06 closed several narrow gaps, of up to 0.3 eV, and an optical one of 0.75 eV. A zero can also be false where the real crystal has a lower symmetry."}, "notes": ["The calculation keeps the crystal's symmetry, so it could miss a gap that needs orbitals or charges to order, or atoms to pair."], "values": {"band_gap_eV": 0.0}, "structure": {"cell": {"a": 3.898, "b": 17.786, "c": 12.541}, "sites": [["Ba", "4a", 0, 0.1191, 0], ["Ba", "4a", 0, 0.1265, 0.3698], ["Cu", "4a", 0, 0.4447, 0.2551], ["Hf", "4a", 0, 0.2001, 0.6778], ["S", "4a", 0, 0.0523, 0.6654], ["S", "4a", 0, 0.2982, 0.0428], ["S", "4a", 0, 0.3062, 0.3155], ["S", "4a", 0, 0.3389, 0.683], ["S", "4a", 0, 0.4991, 0.4138]], "relaxed_in": "r²SCAN+rVV10", "starting_structure": "a calculated one from the Alexandria database"}, "ground_state": {"method": "r²SCAN+rVV10", "program": "dft", "energy_above_hull_meV_per_atom": 66, "band_gap_eV": 0.0, "band_gap_with_spin_orbit_eV": 0.0, "magnetic_order": "none"}, "run_times": {"this_property": ["HSE06 single point with band energies (18 atoms, 60 k-points, bands at 7 k-points): 82 s on 32 vCPUs (AMD EPYC).", "HSE06 single point (18 atoms, 60 k-points): 57 s on 32 vCPUs (AMD EPYC).", "Together these used 74 vCPU-minutes."]}}